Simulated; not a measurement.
{"formula": "C11H15N5O6", "space_group": "P2_1", "property": "refractive index and optical absorption", "method": {"name": "r²SCAN+rVV10 by independent particles, moved to HSE06's gap, without excitons, local fields, phonons or spin–orbit coupling", "program": "dft", "known_error": "In our tests on three crystals of molecules or rare-gas atoms the refractive index was 6 to 9% too high, partly because their relaxed cells are denser than the measured ones."}, "notes": ["Local fields, which are strong in a molecule or a molecular ion, would lower the index most along its bonds, and can halve the birefringence, though they hardly changed a carbonate's.", "The onsets rest on HSE06's gap, which is too narrow in such crystals, and leave out excitons, which lower a real edge and so take back much of that error, or reverse it. In our two tests, that gap lay 0.3 and 0.4 eV above the measured edge of absorption.", "Coordinates of k are in the reciprocal axes of the conventional cell.", "The remaining notes are on the crystal's structure and ground state.", "In a crystal of molecules, the gap in r²SCAN+rVV10 was typically 35 to 45% narrower than by G₀W₀ in our tests."], "values": {"refractive_index_at_long_wavelengths": 1.81, "electronic_permittivity": 3.29, "refractive_index_at_589_nm": 1.92, "refractive_index_at_589_nm_by_polarisation": {"at 40° from a": 1.65, "along b": 1.81, "at 45° from c": 2.31}, "birefringence_at_long_wavelengths": 0.422, "birefringence_at_589_nm": 0.658, "abbe_number": 5.4, "onset_of_direct_absorption_at_1_per_μm_eV": 2.85, "onset_above_band_gap_eV": 0.0, "onset_of_direct_absorption_at_10_per_μm_eV": 2.88, "direct_absorption_at_589_nm_per_μm": 0, "efficiency_of_an_ideal_solar_cell_0.5_μm_thick_by_direct_absorption_percent": 5.3}, "structure": {"cell": {"a": 4.638, "b": 7.373, "c": 18.569, "beta": 95.08}, "sites": [["C", "2a", 0.0103, 0, 0.3402], ["C", "2a", 0.011, 0.1425, 0.1618], ["C", "2a", 0.0515, 0.0691, 0.6572], ["C", "2a", 0.0794, 0.4159, 0.0956], ["C", "2a", 0.1462, 0.8712, 0.3969], ["C", "2a", 0.1658, 0.3068, 0.1553], ["C", "2a", 0.1834, 0.9587, 0.2762], ["C", "2a", 0.1954, 0.3776, 0.821], ["C", "2a", 0.1975, 0.703, 0.3515], ["C", "2a", 0.21, 0.6032, 0.8923], ["C", "2a", 0.2804, 0.7228, 0.9507], ["H", "2a", 0.0076, 0.8418, 0.4401], ["H", "2a", -0.0114, 0.472, 0.3003], ["H", "2a", 0.0217, 0.1422, 0.3561], ["H", "2a", 0.0955, 0.4131, 0.423], ["H", "2a", 0.1915, 0.5438, 0.091], ["H", "2a", 0.2161, 0.4635, 0.6729], ["H", "2a", 0.2543, 0.138, 0.6742], ["H", "2a", 0.2354, 0.2497, 0.7955], ["H", "2a", 0.38, 0.0384, 0.2768], ["H", "2a", 0.3922, 0.6325, 0.3742], ["H", "2a", 0.4012, 0.8557, 0.577], ["H", "2a", 0.3812, 0.0751, -0.0014], ["H", "2a", 0.43, 0.173, 0.4379], ["H", "2a", 0.4809, 0.8828, 0.4707], ["H", "2a", 0.4678, 0.2783, 0.9565], ["O", "2a", 0.0856, 0.9791, 0.5905], ["O", "2a", 0.251, 0.7708, 0.2809], ["O", "2a", 0.4162, 0.9468, 0.4253], ["O", "2a", 0.4245, 0.3125, 0.2666], ["O", "2a", 0.432, 0.3059, 0.4457], ["O", "2a", 0.4496, 0.9948, 0.8169], ["N", "2a", 0.0172, 0.9935, 0.2068], ["N", "2a", 0.1307, 0.8794, 0.9551], ["N", "2a", 0.335, 0.4384, 0.8804], ["N", "2a", 0.3926, 0.3746, 0.2041], ["N", "2a", 0.4916, 0.6882, 0.0018]], "relaxed_in": "r²SCAN+rVV10", "starting_structure": "a measured one from the Crystallography Open Database"}, "ground_state": {"method": "r²SCAN+rVV10", "program": "dft", "energy_above_hull_meV_per_atom": 288, "magnetic_order": "none"}, "notes_on_the_results": {"notes": ["Every transition is moved up by 0.69 eV, which makes the least direct gap 2.85 eV, as in HSE06. That is also its band gap.", "The transition across r²SCAN+rVV10's least direct gap, at the zone-boundary point k = (0.5, 0, 0), is weak: its Kane energy 2|p|²/m is 0.92 eV, as a mean over polarisations. The first transition at that point whose mean Kane energy is 1 eV or more lies 2.04 eV higher. But absorption is strong just above that gap, so the transition across the least direct gap doesn't describe the edge.", "Some polarisation reaches 1 per μm at 2.85 eV, and at 3.11 eV all of them do, a spread of 0.26 eV. The first polarisation lies at 43° from a and the last at 42° from a, 86° apart.", "Up to 10 eV, the mean ε₂, smoothed by 0.1 eV, has peaks of 4.2 at 3.0 eV, 2.6 at 4.9 eV, 2.2 at 6.4 eV and 1.1 at 8.3 eV.", "The mean indices, the absorption, its onsets and the efficiency are from n and k averaged over the three principal polarisations, whose permittivities are the eigenvalues of the complex tensor. The electronic permittivity is the mean of those eigenvalues in the static limit, and so needn't be the mean index squared.", "Sunlight (AM1.5G) offers 2.8 mA/cm² above the band gap of 2.85 eV, of which a film 500 nm thick on a mirror, with no reflection at its front, absorbs 2.3. With only the radiative loss of a perfect absorber with that gap, a film's efficiency would be 5.3%.", "At photon energies where a polarisation has a negative ε₁ and an ε₂ under 0.05, it reflects light and hardly absorbs it, so its k counts as zero in the absorption, the onsets and the efficiency. That holds for a uniform film, and for these smeared lines, which have no far tails. Lines with tails could absorb much of that light, and so could a film of very fine grains, unless all three ε₁ are negative. Counting that k would raise the efficiency from 5.3 to 5.9%.", "The remaining notes are on the crystal's structure and ground state.", "Its volume ends 6% smaller than in the measured structure from which it began. The calculation leaves out thermal and zero-point expansion."]}, "run_times": {"this_property": ["HSE06 single point with band energies (74 atoms, 18 k-points, bands at 6 k-points): 48 s on 32 vCPUs (AMD EPYC).", "r²SCAN+rVV10 single point with independent-particle optics (74 atoms, 30 k-points, 284 bands, k·p interpolation between the k-points): 68 s on 16 vCPUs (AMD EPYC).", "r²SCAN+rVV10 single point with independent-particle optics (74 atoms, 30 k-points, 1 k-point for the optics, 93 empty bands): 49 s on 16 vCPUs (AMD EPYC).", "Together these used 57 vCPU-minutes."]}}